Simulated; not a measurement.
{"formula": "Nb2VRh", "space_group": "P4_2/mmc", "property": "magnetic ground state among collinear orders", "method": {"name": "r²SCAN", "program": "dft", "known_error": "On metals of V to Ni other than oxides and halides in our tests, it told rightly whether a magnet has a net moment or is an antiferromagnet in 82 of 96, made strong magnets' net moments 14% too large on average, and gave moments to 13 of 22 that have no magnetic order. Its competing phases and elements may have used any of our builds. Put on one zero, their energies agreed within 0.13 meV per atom in nine of ten, but about one magnetic run in fifty ended in another state."}, "notes": ["The moments are spins alone, and a site's is that within a sphere whose radius is about 0.4 of its atom's shortest bond.", "Plain r²SCAN's moments in the antiferromagnetic metals that we tested were about right where the measured ones are large, but 1 to 2 μB too high where those are about 2 μB or less. Plain r²SCAN also gives moments, small or large, to many metals that have no magnetic order."], "caution": "Some of these results are doubtful; see the notes after them.", "structure": {"cell": {"a": 5.054, "c": 5.016}, "sites": [["Nb", "4j", 0.2521, 0, 0], ["V", "2f", 0.5, 0.5, 0.25], ["Rh", "2c", 0, 0.5, 0]], "relaxed_in": "r²SCAN", "starting_structure": "a calculated one from the Open Quantum Materials Database"}, "values": {"magnetic_order": "antiferromagnetic", "kind_of_order_is_decided_in_this_method": true, "net_moment_μB_per_formula_unit": 0.0, "site_moments_μB": {"V": [1.11, -1.11]}, "list_of_orders": [{"order": "the ground state's order (spins opposed in all of the V–V pairs at 2.50 Å and none at 5.05 Å)", "energy_meV_per_magnetic_atom": -32}, {"order": "spins opposed in all of the V–V pairs at 2.50 Å and half at 5.05 Å", "energy_meV_per_magnetic_atom": -8.1}, {"order": "spins opposed in half of the V–V pairs at 2.50 Å and all at 5.05 Å (0.7 μB on V)", "energy_meV_per_magnetic_atom": -6.2}, {"order": "spins opposed in all of the V–V pairs at 2.50 Å and all at 5.05 Å (0.7 μB on V)", "energy_meV_per_magnetic_atom": -1.9}, {"order": "no moments", "energy_meV_per_magnetic_atom": 0}]}, "ground_state": {"method": "r²SCAN", "program": "dft", "energy_above_hull_meV_per_atom": 64}, "notes_on_the_results": {"notes": ["By their coarse meshes of k-points, the list's energies can be several meV off.", "Spins are opposed in all of the V–V pairs at 2.51 Å. The spins form alternating (001) layers, 2.5 Å apart. Only some starts reach its moments, and DFT often gives such a metal moments that the real one lacks, so this one's may not be real.", "This is the lowest state found from 13 collinear starts. The list's distances and energies, per V, are from rougher runs with fewer k-points, on the structure relaxed from parallel spins. With the two compared states relaxed and with the full k-points, this state lies 29 meV per V below the state without moments. The list leaves out further states, from −0.7 up."]}}